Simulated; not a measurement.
{"film": "Ir", "face": "Ir(111)", "precursor": "IrCl(CO)3", "co_reactants": ["(CH3)3CNH2"], "about": "A calculated cycle of thermal atomic layer deposition (ALD), in growth on one face of the film itself, so it says nothing of nucleation on another material. Its values are calculated, and use a measurement only where they say so. The precursor and the process may never have been tried, and volatility wasn't calculated. * marks an adsorbed species, (g) a gas and (s) a solid. Formulas show which atoms are joined, and no multiple bonds.", "caveat": "In rev-vdW-DF2's tests of this slab with Cl, CO and an adatom, a finer k-mesh than the energies' moved an energy of adsorption by up to 0.02 eV (1.0%), a wider cell (where the site was the same) by 0.05 eV (2.3%), and more held layers by 0.06 eV (2.9%), where the percentages are of those energies' mean size.", "series": ["Thermal ALD on Ir(111) with (CH3)3CNH2, in which the metal's precursor changes", "Thermal ALD on Ir(111) from IrCl(CO)3, in which the co-reactant changes", "Thermal ALD from IrCl(CO)3 and (CH3)3CNH2, in which the film or its face changes"], "conditions": "IrCl(CO)3 at 10 Pa for 2 s, then (CH3)3CNH2 at 100 Pa for 10 s, each followed by 5 s in vacuum.", "method": {"slab": "The slab was cut from the crystal at rev-vdW-DF2's lattice (a = 3.859 Å), and is 11.1 Å thick, with its lowest 67% of atoms held.", "dft": "Plane-wave PAW DFT in our DFT code. Each adsorbed fragment and each step was calculated alone on a slab about 11 to 14 Å wide. Learned potentials proposed poses and paths, and rev-vdW-DF2 gave the structures and the adsorbates' harmonic vibrations. r²SCAN+rVV10, optB88-vdW and RPBE are single points on those. optB88-vdW is close kin to rev-vdW-DF2, so their agreement shows little. RPBE has no dispersion, and can leave a molecule unbound on those structures, which acts as a false barrier to its landing, so its kinetics means little for bulky precursors.", "network": "The steps were listed by rule: the loss of each ligand, the scissions of small fragments, chosen transfers of H and of ligands, and the ways to volatile products. A step outside that list may be faster. A metal complex or silane that any of our cycles doses is taken only in the pose in which it lands, even where a step makes it on the face. Some have a form that is lower by 0.2 to about 2 eV, so such a step can be far too slow. A larger ligand breaks down only by the one or two routes that a rough search with the learned potential PET-MAD found easiest, and takes H in one order. That choice matters: for one Ru precursor, adding other cycles' carbon fragments cut the growth 7 to 600 times, and the precursor's own deposition thousands of times.", "rates": "Harmonic transition-state theory, on the adsorbates' own modes less a saddle's lowest, with those under 50 cm⁻¹ raised to that, and ideal gases with their full entropy. There's no tunnelling, and equivalent paths count once. Diffusion and a molecule's landing in its adsorbed state are assumed to have no barrier. An atom joins or leaves a solid, with no barrier, as a bare adatom. On a flat face a lone one usually lies well above the solid, so the last ligand may leave more easily at a real step or island. A metal atom can also do so with one of the face's O, as at a kink, and in a further run with one halogen. Either can give etching, which may or may not be real. Where DFT's layers of a compound film's own elements, or of Al or Zn, gather into islands, atoms also pass straight between those and the solids, which can speed etching as well as growth, though a step's values are a lone adatom's. Other atoms first have to leave theirs.", "simulation": "Our own mean-field rate equations, with 15 sites a nm² and nothing fitted to measurements, ran from the clean face for up to 100 cycles. Residues can go on building up for thousands, so even a growth that isn't marked as still changing may later fall, or stop. By-products never return, one with a metal, Si or B but no C or H leaves no faster than its vapour pressure in that functional allows (where it isn't also a reactant, and the calculated solids and 100 Pa of O2 can make it up; RPBE's is often many powers of ten above the others', and can give false etching), and the face keeps its structure. In a cycle, residues stay on top and block the face, and a solid that their chemical potentials favour is only noted. The precursor was also run by itself, on the steps that all its cycles on this face share, and once more with its metal's carbides, nitrides, oxides and phosphides free to grow and one atomic layer of the film within reach. Any carbon of its own can also become graphite, with no barrier, in a third such run, and in no other. In those three its own O, and its N except on a nitride, are crowded as its other fragments are. No other solid has a surface of its own, so the model can miss the growth of an oxide that ends a real window. The cycles ended sooner only where they repeated exactly, or were very slow to integrate. Any others are marked as still changing if their deposit varied by over 5% plus 0.005 atoms a nm² in the last 30, unless they swing. A swing's mean can depend on the time steps. Bare foreign adatoms that are under 1e-20 a site name no solid, unless the face also holds islands of them, or bare carbon chains. A gas whose solids weren't calculated is assumed to have another halide's vapour pressure: IrCl3 takes IrI3's. In rev-vdW-DF2 at 300 °C, 37 pairs of one metal's like chlorides, bromides and iodides, of which at least one was under 100 Pa, differed by a mean 0.8 powers of ten (6% of the free energy of vaporisation), and Mo's and Rh's fluorides by up to 4.", "crowding": "A fragment's binding weakens as in DFT's layers of it, or of one with the same two or more atoms other than H, and steeply beyond the densest, which a small cell can make too sharp for a large ligand. Any other, and NH3, is raised by the layer's spreading pressure times its van der Waals footprint, and if it's volatile by at most its binding. Any attraction in DFT's layers is left out, unless single atoms gather into islands. A gas with a calculated vapour pressure counts as volatile above 1e-4 Pa, a sharp switch that can itself start or stop the growth. Only this cycle's own layers lend their curves, so another cycle on this face may crowd the same fragment differently. A molecule that may lie on top of the layer takes almost no room, so one that evaporates slowly can pile up past a layer. A metal complex's saddle is raised as its reactants are, and any other by the mean of its two sides. There are no hydrogen bonds between unlike species, so NH3 and H2O are hindered too much. In 5678 of our rev-vdW-DF2 calculations of a fragment or a saddle in a layer of another, made after this rule was chosen, the mean rise was 0.52 eV, and 0.80 eV by this rule, whose mean error was 0.50 eV (77% of the rises' mean size). 40% of those layers were of O, CO, Cl or F, and 75% on pure metals. A full layer can jam, since a step's products need their whole size in it, which can give a false lack of growth. Growth can be very sensitive to those sizes: making one residue 7% smaller cut one cycle's a hundredfold, and giving fragments that differ only in H their own sizes, in place of one, moved some onsets by over 200 K, in several functionals alike. The model also assumes that H crowds only H, that bare metal atoms crowd only each other, that a co-reactant's own O, N, halogen, Si, B, Al or Zn species crowd only each other (but for O beside a halide or oxide precursor), and that all the rest crowd each other. In DFT's layers those groups do crowd each other. The assumption stands in for a real layer's defects and for reactions on top of it, so the groups' amounts can add up to more than a real face holds. One further run has a single group. Where a layer was calculated in two cells, and its lone fragment binds more strongly in the wider one than in the narrower, that gain is left out, as is any smaller repulsion."}, "checks_against_measurements": ["This model missed our pass mark against published processes (70% of each outcome right, and temperatures within 50 K, better than guessing their median and 75% in order). So did an earlier version, whose cases guided its changes. It ran at its own doses, on flat faces, and is fitted to no case, but wasn't built blind to any. Growth counted, self-limited or not, at any temperature that the paper tried, unless one foreign solid stayed favoured. The figures are rev-vdW-DF2's. Its new cases are too few for a pass. Of 6 processes that grew the metal, it grew it in 3, but all of those are just old cases with one more dose. In 6 that grew an oxide or a nitride, it grew no metal, but nothing else either. For 7 precursors, its temperatures of decomposition were a mean 219 K from the published ones (42% of the absolute temperature; +162 K with its sign), or 120 K (23%; +40 K) if their carbon can become graphite, against 85 K for guessing their median. Many of the published ones are only upper bounds, and one is disputed. On the old cases, which are no test of the changes, it grew the metal in 19 of the 24 that did (RPBE in 4, and rev-vdW-DF2 in 2 if every adsorbate crowds every other), and wrongly in 3 of the 11 that didn't. It was off by 78 K (16%; +58 K) in 18 lowest reported temperatures of growth, against 47 K for guessing, and by 267 K (50%; +255 K) in 8 of decomposition, or 126 K (24%; +37 K) with graphite, against 86 K. Temperatures outside 50 to 650 °C count as those ends, and without graphite 9 of the 15 precursors didn't decompose below 650 °C. Most of the processes that grew the metal burn the ligands of Ru, Rh or Ir, and none confirms the model's growth from a chloride, or of a silicide or an aluminide.", "Against the tabulated enthalpies of 26 whole reactions of 12 precursors (halides, carbonyls and RuO₄), for each molecule of precursor, the mean absolute error was 1.57 eV (47% of the mean size) in rev-vdW-DF2, 1.59 (47%) in r²SCAN+rVV10, 1.94 (57%) in optB88-vdW and 1.76 (52%) in RPBE. Every one was too far uphill in every method, so the methods' spread doesn't show this error. VASP repeated three of them in all but RPBE, and was a further 0.05 to 0.36 eV uphill (2% to 13% of the error). In rev-vdW-DF2, 93 differences between them of over 0.3 eV (5.1 on average) were 15% off, and 95% had the right sign. So rev-vdW-DF2 missed our pass mark (0.5 eV and 15%). For 3 that burn two precursors' ligands, the mean absolute error was 5.53 eV (8.9% of the mean size) in rev-vdW-DF2, 4.46 (7.1%) in r²SCAN+rVV10, 5.67 (9.1%) in optB88-vdW and 4.88 (7.8%) in RPBE. So rev-vdW-DF2 missed our pass mark (the same).", "Against 15 barriers of small molecules on Ru, Rh, Ir and NiAl, derived from measurements (three are those of functionals that match molecular beams, one of them RPBE), the mean absolute error was 0.41 eV (46% of the mean size) in rev-vdW-DF2, 0.50 (55%) in r²SCAN+rVV10, 0.35 (39%) in optB88-vdW and 0.16 (18%) in RPBE. On average rev-vdW-DF2 put the 7 from the gas 0.56 eV (77%) too low, the 5 splittings on the surface 0.29 eV (31%) too low and the 3 recombinations 0.28 eV (22%) too high. In rev-vdW-DF2, 29 differences between them of over 0.2 eV (0.87 on average) were 58% off, and 86% had the right sign. So rev-vdW-DF2 missed our pass mark (0.2 eV and 25%, with differences under 50% off and 85% right in sign). RPBE met it. Trends between faces are barely tested. No measured case had a halogen, a precursor or a large ligand, or was on Mo or a silicide.", "Against 9 binding energies of H, O and small molecules on Ru, Rh and Ir, derived from measurements, the mean absolute error was 0.33 eV (29% of the mean size) in rev-vdW-DF2, 0.49 (43%) in r²SCAN+rVV10, 0.33 (29%) in optB88-vdW and 0.29 (25%) in RPBE. In rev-vdW-DF2, all of them were too strong. RPBE's error is mostly that of NH₃ and two alkanes, which it binds too weakly or not at all. In rev-vdW-DF2, 7 differences between them of over 0.2 eV (0.61 on average) were 25% off, and 100% had the right sign. So rev-vdW-DF2 missed our pass mark (0.2 eV and 25%, with differences under 50% off and 85% right in sign). Trends between faces are barely tested. No measured case had a halogen, a precursor or a large ligand, or was on Mo or a compound."], "this_network": {"fragments": 85, "steps": {"with a saddle": 138, "with an estimated top": 2, "dropped, since a fragment of theirs falls apart by itself": 1}, "layers": 17}, "how_steps_are_given": "Each functional's list is the reaction energy and the barrier (electronic, in eV), and log10 of the rate constant per second at 200, 300 and 400 °C. All are for the bare face, and count from reactants that lie apart, so crowding changes them. A rate is the constant times each reactant's coverage, and a landing's is for one site at its dose's pressure. The bonds and the prefactor are rev-vdW-DF2's, and the prefactor goes with the electronic barrier at 300 °C. The lists of fastest steps rank only scissions, chosen transfers and desorption, and not additions or most other reverse steps, which may be faster.", "cycle": {"simulation": "rev-vdW-DF2's at 200 °C", "outcome": "unlimited growth", "its last cycle's balance for each Ir atom, to two figures, without traces but with side reactions, which an endless supply of gas can make huge": "IrCl(CO)3(g) → Ir(s) + 0.5 Cl2(g) + 3 CO(g)", "doubt": "For its gases to leave at 200 °C, the model's crowding has to weaken their binding: Cl2's by at least 2.0 eV. On a real face they may stay, or react in another way.", "route": "One closed route along that cycle's net flows, for one unit of Ir. Others run beside it, so its net reaction needn't be the balance. On balance this route takes up no (CH3)3CNH2.", "net": {"reaction": "IrCl(CO)3(g) → Ir(s) + 1/2 Cl2(g) + 3 CO(g)", "electronic energy, and free energy at 200, 300 and 400 °C with each gas at 1 bar, in eV": {"rev-vdW-DF2": [2.79, 1.04, 0.71, 0.38], "r²SCAN+rVV10": [2.98, 1.23, 0.9, 0.57], "optB88-vdW": [2.81, 1.06, 0.72, 0.4], "RPBE": [2.94, 1.19, 0.85, 0.53]}, "agreement": "The functionals agree on the sign at 300 °C, where they differ by up to 0.19 eV, or 24% of its mean size.", "by_other_methods": {"about": "Enthalpy at 298 K, partly from measurement. The gases and the solid's free atoms are in each method, in Gaussians, with rev-vdW-DF2's vibrations. The atoms condense by their elements' measured enthalpies of sublimation (CRC Handbook, 2000), and a compound forms from its elements in rev-vdW-DF2. It has no spin–orbit coupling, whose lowering of a heavy atom would put deposition further downhill. No rate or simulation uses it. Against the tabulated enthalpies of 12 reductions of gaseous halides and oxides by H₂, the mean absolute error was 0.46 eV (20% of the mean size) in ωB97M-V, 0.55 (23%) in ωB97M(2) and 0.35 (15%) in CCSD(T). So ωB97M-V missed our pass mark (0.5 eV and 15%). On the 26 reactions by which the slabs' methods were checked, the mean absolute error was 0.72 eV (21% of the mean size) in ωB97M-V, 0.85 (25%) in ωB97M(2) and 0.32 (9.4%) in CCSD(T). On the 3 that burn ligands, the mean absolute error was 1.68 eV (2.7% of the mean size) in ωB97M-V, 1.68 (2.7%) in ωB97M(2) and 0.32 (2.1%) in CCSD(T) (on the 1 that gave a value). No scored case had Rh or Ir.", "enthalpy_at_25_°C_eV": {"CCSD(T)": 2.27, "ωB97M-V": 2.01, "ωB97M(2)": 2.8}}}, "doses": [{"dose": "IrCl(CO)3", "sum": "IrCl(CO)3(g) → Ir(s) + 1/2 Cl2(g) + 3 CO(g)", "steps": [{"step": "IrCl(CO)3(g) → IrCl(CO)3*", "rev-vdW-DF2": [-3.33, 0.0, 3.7, 3.6, 3.6], "r²SCAN+rVV10": [-3.95, 0.0, 3.7, 3.6, 3.6], "optB88-vdW": [-3.24, 0.0, 3.7, 3.6, 3.6], "RPBE": [-1.56, 0.0, 3.7, 3.6, 3.6]}, {"step": "IrCl(CO)3* → IrCl(CO)2* + CO*, with no saddle by assumption", "note": "Many starts of IrCl(CO)3* fell apart as they relaxed on the learned potential PET-MAD, so the simulation lets it split and rejoin with no saddle, beside any path that has one. DFT didn't test that.", "reaction_energy_eV": {"rev-vdW-DF2": -0.59, "r²SCAN+rVV10": -0.6, "optB88-vdW": -0.61, "RPBE": -0.77}}, {"step": "IrCl(CO)2* → IrCl(CO)* + CO*", "rev-vdW-DF2": [-0.39, 0.41, 8.8, 9.6, 10.1], "r²SCAN+rVV10": [-0.48, 0.4, 9.0, 9.7, 10.2], "optB88-vdW": [-0.37, 0.41, 8.9, 9.6, 10.2], "RPBE": [-0.35, 0.41, 8.9, 9.6, 10.2], "bonds_at_the_saddle": "Ir–C 3.17 Å", "log10_prefactor": 13.2}, {"step": "IrCl(CO)* → IrCl* + CO*", "rev-vdW-DF2": [-0.28, 0.41, 9.0, 9.8, 10.3], "r²SCAN+rVV10": [-0.27, 0.46, 8.5, 9.4, 10.0], "optB88-vdW": [-0.31, 0.37, 9.4, 10.1, 10.6], "RPBE": [-0.58, 0.18, 11.5, 11.8, 12.0], "bonds_at_the_saddle": "Ir–C 2.63 Å", "log10_prefactor": 13.4}, {"step": "IrCl* → Ir* + Cl*", "rev-vdW-DF2": [0.87, 1.1, 0.7, 2.8, 4.2], "r²SCAN+rVV10": [0.85, 1.14, 0.4, 2.5, 4.0], "optB88-vdW": [0.91, 1.09, 0.9, 2.9, 4.3], "RPBE": [1.25, 1.41, -2.5, 0.1, 2.0], "bonds_at_the_saddle": "Ir–Cl 3.48 Å", "log10_prefactor": 12.5}, {"step": "CO* → CO(g)", "times": "3", "rev-vdW-DF2": [2.18, 2.18, -6.5, -2.7, 0.0], "r²SCAN+rVV10": [2.43, 2.43, -9.2, -4.8, -1.8], "optB88-vdW": [2.13, 2.13, -6.0, -2.3, 0.4], "RPBE": [1.8, 1.8, -2.5, 0.7, 2.9], "log10_prefactor": 16.5}, {"step": "2 Cl* → Cl2(g)", "times": "1/2", "note": "No minimum was found for Cl2*, whose pieces stand for it.", "rev-vdW-DF2": [3.61, 3.61, -22.0, -15.5, -10.9], "r²SCAN+rVV10": [4.18, 4.18, -28.1, -20.5, -15.2], "optB88-vdW": [3.5, 3.5, -20.9, -14.6, -10.1], "RPBE": [2.54, 2.54, -10.6, -6.1, -2.9], "log10_prefactor": 16.2}, {"step": "Ir* → Ir(s)", "reaction_energy_eV": {"rev-vdW-DF2": -1.83, "r²SCAN+rVV10": -1.93, "optB88-vdW": -1.73, "RPBE": -1.72}}]}]}, "competing_reactions": {"fastest_steps_of_each_reactant_and_ligand": {"IrCl(CO)3*": [{"step": "IrCl(CO)3* → IrCl(CO)2* + CO*", "rev-vdW-DF2": [-0.59, 0.02, 12.4, 12.5, 12.5], "r²SCAN+rVV10": [-0.6, 0.02, 12.4, 12.4, 12.5], "optB88-vdW": [-0.61, 0.03, 12.4, 12.4, 12.4], "RPBE": [-0.77, 0.02, 12.4, 12.5, 12.5], "bonds_at_the_saddle": "Ir–C 2.74 Å", "log10_prefactor": 12.7}, {"step": "IrCl(CO)3* → Ir(CO)3* + Cl*", "rev-vdW-DF2": [-0.18, 0.13, 11.3, 11.5, 11.7], "r²SCAN+rVV10": [-0.14, 0.19, 10.6, 11.0, 11.2], "optB88-vdW": [-0.15, 0.15, 11.1, 11.3, 11.5], "RPBE": [-0.35, 0.11, 11.5, 11.7, 11.8], "bonds_at_the_saddle": "Ir–Cl 2.79 Å", "log10_prefactor": 12.7}, {"step": "IrCl(CO)3* + H* → Ir(CO)3* + HCl*", "rev-vdW-DF2": [1.0, 1.1, 2.3, 4.2, 5.6], "r²SCAN+rVV10": [1.22, 1.29, 0.2, 2.6, 4.2], "optB88-vdW": [0.96, 1.11, 2.1, 4.1, 5.6], "RPBE": [0.6, 0.95, 3.9, 5.6, 6.8], "bonds_at_the_saddle": "Ir–Cl 3.61 Å, Cl–H 1.36 Å", "log10_prefactor": 13.9}, {"step": "IrCl(CO)3* → IrCl(CO)3(g)", "rev-vdW-DF2": [3.33, 3.33, -16.6, -10.5, -6.3], "r²SCAN+rVV10": [3.95, 3.95, -23.2, -16.0, -11.0], "optB88-vdW": [3.24, 3.24, -15.6, -9.7, -5.6], "RPBE": [1.56, 1.56, 2.3, 5.0, 6.9], "log10_prefactor": 18.7}], "(CH3)3CNH2*": [{"step": "(CH3)3CNH2* → CH3C(CH2)(CH3)NH2* + H*", "rev-vdW-DF2": [-0.23, 0.63, 7.0, 8.0, 8.7], "r²SCAN+rVV10": [-0.35, 0.56, 7.8, 8.6, 9.2], "optB88-vdW": [-0.16, 0.75, 5.7, 6.9, 7.8], "RPBE": [0.06, 0.9, 4.2, 5.7, 6.7], "bonds_at_the_saddle": "C–H 1.48 Å", "log10_prefactor": 13.5}, {"step": "(CH3)3CNH2* → (CH3)3CNH2(g)", "rev-vdW-DF2": [1.57, 1.57, 1.7, 4.4, 6.3], "r²SCAN+rVV10": [1.83, 1.83, -1.1, 2.1, 4.4], "optB88-vdW": [1.62, 1.62, 1.2, 4.0, 6.0], "RPBE": [0.43, 0.43, 13.0, 13.1, 13.1], "log10_prefactor": 18.2}], "CO*": [{"step": "CO* → CO(g)", "values": "as above"}, {"step": "CO* → C* + O*", "rev-vdW-DF2": [1.25, 3.12, -20.5, -14.8, -10.8], "r²SCAN+rVV10": [1.18, 3.24, -21.8, -15.9, -11.8], "optB88-vdW": [1.36, 3.23, -21.7, -15.8, -11.7], "RPBE": [1.66, 3.49, -24.5, -18.1, -13.6], "bonds_at_the_saddle": "C–O 1.82 Å", "log10_prefactor": 12.6}]}, "the_precursor_alone": {"about": "One dose and purge of the precursor on the clean face at 400 °C, in rev-vdW-DF2's simulation.", "gases_given_off_less_taken_up_per_nm2": {"CO(g)": 6700, "IrCl(CO)3(g)": -2200, "Cl2(g)": 1100, "Cl(g)": 0.019}, "left_on_each_nm2": {"Cl*": 7.8}, "doubt": "For its gases to leave at 400 °C, the model's crowding has to weaken their binding: Cl2's by at least 1.3 eV. On a real face they may stay, or react in another way.", "one_of_its_routes": "IrCl(CO)3(g) → Ir(s) + 1/2 Cl2(g) + 3 CO(g)", "steps": [{"step": "IrCl(CO)3(g) → IrCl(CO)3*", "values": "as above"}, {"step": "IrCl(CO)3* → IrCl(CO)2* + CO*, with no saddle by assumption", "values": "as above"}, {"step": "IrCl(CO)2* → IrCl(CO)* + CO*", "values": "as above"}, {"step": "IrCl(CO)* → IrCl* + CO*", "values": "as above"}, {"step": "IrCl* → Ir* + Cl*", "values": "as above"}, {"step": "CO* → CO(g)", "times": "3", "values": "as above"}, {"step": "2 Cl* → Cl2(g)", "times": "1/2", "values": "as above"}, {"step": "Ir* → Ir(s)", "values": "as above"}]}, "by_thermodynamics": {"about": "Each reactant's most favourable overall reaction by itself or with the film, whatever its rate, among the calculated solids and this network's gases, by rev-vdW-DF2's free energy at 300 °C.", "IrCl(CO)3": {"reaction": "IrCl(CO)3(g) → Ir(s) + 3/2 C(s) + 3/2 CO2(g) + 1/2 Cl2(g)", "electronic energy, and free energy at 200, 300 and 400 °C with each gas at 1 bar, in eV": {"rev-vdW-DF2": [-1.01, -1.26, -1.31, -1.36], "r²SCAN+rVV10": [-1.0, -1.25, -1.3, -1.35], "optB88-vdW": [-0.83, -1.08, -1.13, -1.18], "RPBE": [-0.26, -0.51, -0.56, -0.61]}, "agreement": "The functionals agree on the sign at 300 °C, where they differ by up to 0.75 eV, or 70% of its mean size."}, "(CH3)3CNH2": {"reaction": "(CH3)3CNH2(g) → 5/4 C(s) + 1/2 N2(g) + 11/4 CH4(g)", "electronic energy, and free energy at 200, 300 and 400 °C with each gas at 1 bar, in eV": {"rev-vdW-DF2": [-0.53, -2.19, -2.48, -2.77], "r²SCAN+rVV10": [-0.49, -2.15, -2.44, -2.73], "optB88-vdW": [-0.62, -2.29, -2.58, -2.87], "RPBE": [-0.92, -2.58, -2.88, -3.17]}, "agreement": "The functionals agree on the sign at 300 °C, where they differ by up to 0.44 eV, or 17% of its mean size."}}, "decomposition_in_the_gas": {"method": "Single points in Gaussian bases in our DFT code, on PBE0-D3(BJ) structures, for the single steps that a search with the learned potential OrbMol-v2 found likeliest. Saddles have transition-state theory's rates, and bonds that break without one a ceiling, from rejoining at every collision. The rates are for 10 Pa of the vapour in 100 Pa of N2, and are forward ones alone, so less is lost where the products rejoin. Surfaces, chains and routes of several steps aren't counted, and can be far faster. Against 5 measured rates of silanes' and aluminium alkyls' eliminations at high pressure, the rates were off by a mean factor of 18.1 in ωB97M-V, 19.8 in PBE0-D3(BJ) and 86.0 in r²SCAN-D4. As free-energy barriers, in ωB97M-V, 8 differences between them of over 0.2 eV (0.68 on average) were 29% off, and 100% had the right sign. So ωB97M-V missed our pass mark (tenfold, with differences under 50% off and 85% right in sign). No transition metal's rate was checked, nor the slowing at low pressure. These rates aren't in the simulation.", "IrCl(CO)3": {"fastest_at_400_°C": "IrCl(CO)3 → IrCl(CO)2 + CO", "log10 of a ceiling on the calculated channels' forward rate per second at 200, 300 and 400 °C": {"ωB97M-V": [0.7, 2.7, 3.9], "PBE0-D3(BJ)": [-0.1, 2.1, 3.5], "r²SCAN-D4": [0.0, 2.2, 3.6], "ωB97M(2)": [0.2, 2.4, 3.7], "CCSD(T)": [1.0, 2.9, 4.1]}}, "(CH3)3CNH2": {"fastest_at_400_°C": "(CH3)3CNH2 → CH3C(CH3)NH2 + CH3", "log10 of a ceiling on the calculated channels' forward rate per second at 200, 300 and 400 °C": {"ωB97M-V": [-17.9, -11.6, -7.0], "PBE0-D3(BJ)": [-16.1, -9.9, -5.6], "r²SCAN-D4": [-13.8, -7.9, -3.9], "ωB97M(2)": [-18.6, -12.3, -7.6], "CCSD(T)": [-18.3, -11.8, -7.1]}}}}, "simulated_growth": {"about": "Simulated every 25 °C. Growth is the metal's atoms a nm² in the last cycle, and counts from 0.15. It's unlimited, as in chemical vapour deposition, if it's over 30 or if a dose of the precursor by itself still deposits over a quarter as much after 200 to 1,900 s of it, on the shared steps, which lack any traps or routes that this cycle's add. That deposit may then still be changing, by tenfold or more. What one reactant deposits otherwise is named at about that share, and etching is a net loss of the metal. Such rates assume an endless supply of gas. Self-limited growth needn't be saturated, since the cycle may clear the residues that stop a reactant by itself. A window is where growth is self-limited, the metal's share of the deposit is within 9 at.% of the film's, the precursor doesn't go on depositing with its residues, and no foreign solid is named. One is named only if it's favoured at the end of every dose (in unlimited growth, of the precursor's), among the elements and the incomplete set of compounds, nearly all binary, that were calculated. The face also has to hold over one atom a nm² of each of its foreign elements, even if only in whole ligands, so a solid may be favoured within a window too. Of several, the one that gains most for each of its atoms is named, though another may be more stable. All four functionals put every checked deposition from a halide, a carbonyl or RuO4 too far uphill, by about half of its enthalpy's mean size, so a lack of growth, or etching, may be false even where they agree.", "doubt": "The precursor's carbon has no sink in the model's main runs, so any that stays shuts the face, and limits the growth by assumption. A lack of deposition by the precursor alone, or a window's upper end, is therefore no sign that it's stable. In the other limit, if its carbon can also become graphite with no barrier, which may be too easy, the precursor alone first goes on depositing at 200 °C in rev-vdW-DF2. Only bare C atoms and chains become graphite, so any other fragments can jam the face, and delay that by over 100 K. IrCl3 (which is assumed to be as volatile as IrI3) leaves as fast as its vapour pressure in the model allows at 525 to 625 °C in rev-vdW-DF2; 575 to 650 °C in r²SCAN+rVV10; 550 to 650 °C in optB88-vdW. That rate is an upper bound, and the pressure can be several powers of ten off, so any etching, onset or end of growth there is unsure. At 200 to 250 °C in rev-vdW-DF2; 250 to 300 °C in r²SCAN+rVV10; 200 to 250 °C in optB88-vdW the face grows under a layer of IrCl3*, whose volatility is assumed and whose size is rough, so that growth may be false.", "rev-vdW-DF2": {"outcomes": {"50 °C": "no growth of Ir", "75 °C": "no growth of Ir, with solid C favoured", "100 °C": "no growth of Ir", "125 to 175 °C": "no growth of Ir, with solid C favoured", "200 to 250 °C": "unlimited growth", "275 to 650 °C": "unlimited growth, with solid C favoured"}, "°C": [100, 150, 200, 250, 300, 350, 400], "Ir in a cycle": [0, 0, 0.26, 4.1, 5.8, 64, 680], "Ir from the precursor alone, with no sink for its carbon": [0.019, 0, 0.16, 3.2, 39, 340, 2200], "Ir from the precursor alone, if its residues can form solids, and its carbon graphite, with no barrier": [0.019, 0, 0.16, 3.2, 39, 340, 2200], "still_changing_in_the_last_cycle": "100 °C", "earlier_cycles_that_did_grow_where_the_last_doesn't,_if_ten_or_more": {"100 °C": 18, "125 °C": 10}, "C left in broken ligands by its first dose": [0, 0, 0, 0, 0, 0, 0], "at_175_°C_where_the_cycles_give_no_growth": {"left_on_each_nm2": {"CH3C(C)C*": 4.3, "N*": 2.5}, "most_limiting_step": "IrCl* → Ir* + Cl*, in the dose and purge of IrCl(CO)3. Its barrier on the bare face is 1.10 eV. Made ten times faster both ways, it raises the growth a few cycles later from 0.0081 to 0.016, the most of 8 tried that pile up no residue. Over the last 20 of 200 more cycles the mean growth is 0.016 with that haste, and 0.0081 without. It makes a bare adatom, which real growth may not need."}}, "r²SCAN+rVV10": {"outcomes": {"50 to 75 °C": "no growth of Ir", "100 to 200 °C": "no growth of Ir, with solid C favoured", "225 °C": "no growth of Ir", "250 to 300 °C": "unlimited growth", "325 to 650 °C": "unlimited growth, with solid C favoured"}, "°C": [100, 150, 200, 250, 300, 350, 400], "Ir in a cycle": [0.017, 0, 0.013, 0.26, 3.3, 4.2, 47], "Ir from the precursor alone, with no sink for its carbon": [0.021, 0, 0.0072, 0.16, 2.5, 26, 190], "Ir from the precursor alone, if its residues can form solids, and its carbon graphite, with no barrier": [0.021, 0, 0.0072, 0.16, 2.5, 26, 190], "still_changing_in_the_last_cycle": "325 °C", "C left in broken ligands by its first dose": [0, 0, 0, 0, 0, 0, 0], "at_225_°C_where_the_cycles_give_no_growth": {"left_on_each_nm2": {"IrCl3*": 3.4, "Cl*": 0.11}, "most_limiting_step": "IrCl* → Ir* + Cl*, in the dose and purge of IrCl(CO)3. Its barrier on the bare face is 1.14 eV. Made ten times faster both ways, it raises the growth a few cycles later from 0.061 to 0.16, the most of 8 tried that pile up no residue. Over the last 20 of 200 more cycles the mean growth is 0.16 with that haste, and 0.061 without. It makes a bare adatom, which real growth may not need."}}, "optB88-vdW": {"outcomes": {"50 to 100 °C": "no growth of Ir", "125 to 150 °C": "no growth of Ir, with solid C favoured", "175 °C": "no growth of Ir", "200 to 275 °C": "unlimited growth", "300 to 650 °C": "unlimited growth, with solid C favoured"}, "°C": [100, 150, 200, 250, 300, 350, 400], "Ir in a cycle": [0, 0.0066, 0.24, 3.7, 5.8, 85, 1000], "Ir from the precursor alone, with no sink for its carbon": [0.029, 0, 0.14, 2.8, 34, 300, 2000], "Ir from the precursor alone, if its residues can form solids, and its carbon graphite, with no barrier": [0.029, 0, 0.14, 2.8, 34, 300, 2000], "earlier_cycles_that_did_grow_where_the_last_doesn't,_if_ten_or_more": {"100 °C": 18}, "C left in broken ligands by its first dose": [0, 0, 0, 0, 0, 0, 0], "at_175_°C_where_the_cycles_give_no_growth": {"left_on_each_nm2": {"IrCl3*": 3.4, "Cl*": 0.099}, "most_limiting_step": "IrCl* → Ir* + Cl*, in the dose and purge of (CH3)3CNH2. Its barrier on the bare face is 1.09 eV. Made ten times faster both ways, it raises the growth a few cycles later from 0.048 to 0.12, the most of 8 tried that pile up no residue. Over the last 20 of 200 more cycles the mean growth is 0.12 with that haste, and 0.048 without. It makes a bare adatom, which real growth may not need."}}, "RPBE": {"outcomes": {"50 to 175 °C": "no growth of Ir", "200 to 375 °C": "unlimited growth", "400 to 650 °C": "unlimited growth, with solid C favoured"}, "°C": [100, 150, 200, 250, 300, 350, 400], "Ir in a cycle": [0, 0.0068, 0.39, 5.2, 19, 120, 510], "Ir from the precursor alone, with no sink for its carbon": [0, 0, 0.13, 2.8, 19, 120, 700], "Ir from the precursor alone, if its residues can form solids, and its carbon graphite, with no barrier": [0, 0, 0.13, 2.8, 19, 120, 700], "still_changing_in_the_last_cycle": "400 to 600 °C", "C left in broken ligands by its first dose": [0, 0, 0, 0, 0, 0, 0], "at_175_°C_where_the_cycles_give_no_growth": {"left_on_each_nm2": {"IrCl*": 5.4, "IrCl2*": 0.065}, "most_limiting_step": "IrCl* → Ir* + Cl*, in the dose and purge of (CH3)3CNH2. Its barrier on the bare face is 1.41 eV. Made ten times faster both ways, it raises the growth a few cycles later from 0.057 to 0.5, the most of 7 tried that pile up no residue. Over the last 20 of 200 more cycles the mean growth is 0.5 with that haste, and 0.057 without. It makes a bare adatom, which real growth may not need."}}, "rev-vdW-DF2, if every adsorbate crowds every other": {"50 to 100 °C": "no growth of Ir", "125 to 150 °C": "no growth of Ir, with solid C favoured", "175 °C": "no growth of Ir", "200 to 275 °C": "unlimited growth", "300 to 650 °C": "unlimited growth, with solid C favoured"}, "rev-vdW-DF2, if a metal atom can join or leave the film with one halogen, as at a kink": {"50 to 75 °C": "no growth of Ir", "100 to 200 °C": "unlimited growth", "225 to 650 °C": "unlimited growth, with solid C favoured"}}, "one_simulated_cycle": {"about": "Cycle 100 of rev-vdW-DF2's simulation at 200 °C, on each nm². Only the largest amounts are given.", "doses": [{"dose": "IrCl(CO)3", "gases_given_off_less_taken_up": {"CO(g)": 0.77, "IrCl(CO)3(g)": -0.26, "Cl2(g)": 0.098}, "left_after_its_purge": {"IrCl3*": 3.3, "Cl*": 0.18}}, {"dose": "(CH3)3CNH2", "gases_given_off_less_taken_up": {"Cl2(g)": 0.029}, "left_after_its_purge": {"IrCl3*": 3.2, "Cl*": 0.42}}]}, "simulated_window_up_to_400_°C": {"rev-vdW-DF2": "none", "r²SCAN+rVV10": "none", "optB88-vdW": "none", "RPBE": "none", "agreement": "No functional has one.", "rev-vdW-DF2, if every adsorbate crowds every other": "none", "rev-vdW-DF2, if a metal atom can join or leave the film with one halogen, as at a kink": "none"}}